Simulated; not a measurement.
{"formula": "AlSb", "space_group": "F-43m", "property": "piezoelectric response", "method": {"name": "r²SCAN+rVV10, from the Berry phases and stresses of strained cells, the Born charges and the vibrations at Γ, at 0 K, with the response to a field in r²SCAN", "program": "dft", "known_error": "In our tests of r²SCAN on three crystals like wurtzite, d₃₃ was 2 to 20% from the measured one, and a soft crystal's coefficients, or those whose electrons' and atoms' parts largely cancel, can be much further off."}, "notes": ["The coefficients are the independent ones of one domain, in Voigt's notation, with x along a and y in the plane of a and b. e is for a held strain, and d for a free crystal.", "The values leave out spin–orbit coupling.", "The remaining notes are on the crystal's structure and ground state.", "The gap in r²SCAN+rVV10 is typically 20 to 30% too narrow, by our tests.", "With spin–orbit coupling a gap in r²SCAN+rVV10 is usually too narrow, so it needn't be nearer the real one than the gap without."], "caution": "Some of these results are doubtful; see the notes after them.", "structure": {"cell": {"a": 6.159}, "sites": [["Al", "4a", 0, 0, 0], ["Sb", "4c", 0.25, 0.25, 0.25]], "relaxed_in": "r²SCAN+rVV10", "starting_structure": "a measured one from the Crystallography Open Database"}, "values": {"largest_longitudinal_e_C_per_m2": 0.1, "largest_longitudinal_d_pC_per_N": 1.2, "largest_shear_d_pC_per_N": 2.2, "size_of_hydrostatic_d_pC_per_N": 0.0, "largest_longitudinal_g_mV_m_per_N": 12.3, "largest_thickness_coupling_k2_percent": 0.1, "largest_shear_thickness_coupling_k2_percent": 0.2, "largest_clamped_film_e31f_C_per_m2": 0.09, "largest_harvesting_figure_GPa": 0.1, "e_C_per_m2": {"e14": -0.09}, "d_pC_per_N": {"d14": -2.2}, "elastic_constants_GPa": {"C11": 87.5, "C12": 42.6, "C44": 41.3}}, "measured": ["Measured: C11 89.39 GPa (sphalerite, 300 K, ultrasonic wave propagation).", "Measured: C11 89.4 GPa (cubic ZnS structure).", "Measured: C11 87.69 GPa (zinc blende, 300 K).", "Measured: C12 43.41 GPa (single crystal, 298 K).", "Measured: C12 43.41 GPa (zinc blende, 300 K).", "Measured: C12 43 GPa.", "Measured: C44 41.55 GPa (sphalerite, 300 K, ultrasonic wave propagation).", "Measured: piezoelectric coefficient d14 1.64 pC/N.", "Measured: piezoelectric coefficient d14 1.64 pC/N (zincblende, 300 K).", "Measured: piezoelectric coefficient d14 1.7 pC/N (zincblende).", "Measured: piezoelectric coefficient e14 0.068 C/m² (zincblende, 300 K)."], "ground_state": {"method": "r²SCAN+rVV10", "program": "dft", "energy_above_hull_meV_per_atom": 0, "magnetic_order": "none"}, "notes_on_the_results": {"notes": ["The longitudinal e is largest in size along [111], at −0.10 C/m². Of that, −0.65 comes from the electrons with the atoms held, and +0.55 from the atoms' shifts, which follow the vibration at 317 cm⁻¹ (82% Al and 18% Sb, by kinetic energy).", "A plate's most nearly longitudinal thickness vibration has a coupling k² of up to 0.1%, with the plate's normal along [111]. Along it, the static permittivity with the cell held is 11.4, and the stiffness against stretching is 113 GPa. A shear thickness vibration's k² is up to 0.2%, with the normal along [110].", "In a film that its substrate holds in the plane, the transverse coefficient e₃₁,f, which is the charge on its faces for a stretch in the plane, is up to 0.09 C/m² in size, with the film's normal along [001]. The harvesting figure e₃₁,f²/ε is up to 0.1 GPa, with the normal along [001], where the film's relative permittivity is 11.4.", "In size, the largest longitudinal d is 1.2 pC/N, along [111]. The largest voltage coefficient g of a plate with electrodes on its faces, which is d over the free crystal's permittivity, both along its normal, is 12.3 mV m/N, along [111]. The largest shear coefficient of any cut is 2.2 pC/N in size, with the field along [001], and the shear in the plane normal to the field. The crystal isn't polar, so an equal pressure on all sides gives no polarisation.", "The electrons' and the atoms' parts largely cancel, so e and the figures that follow from it are rough."]}, "run_times": {"this_property": ["r²SCAN+rVV10 finite-difference Γ-point phonons with their ground state (2 atoms, 6×6×6 k-mesh): 12 s on 4 vCPUs (Intel Xeon).", "r²SCAN DFPT permittivity and Born charges with their ground state (2 atoms, 6×6×6 k-mesh, 8×8×8 k-mesh for the field's response in a reduced basis): 19 s on 4 vCPUs (Intel Xeon).", "r²SCAN+rVV10 single point with Berry-phase polarisation, 3 runs (2 atoms, 6×6×6 k-mesh): 5 to 11 s each on 4 vCPUs (AMD EPYC), summing to 23 s.", "Together these used 3.6 vCPU-minutes."]}}